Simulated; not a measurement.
{"guest": "C", "face": "C54-TiSi₂(111)", "about": "C on the face and between the atoms under it. That bears on whether it gathers at the face of a growing film of TiSi2, or is buried in it. The face was cut from the crystal with a = 4.81, b = 8.27, c = 8.54 Å, with Si outermost.", "coverage": "1 C atom in the cell, or 1.5 on each nm²", "method": "Plane-wave PAW DFT in VASP 6.6.1, with its usual datasets at 450 eV. rev-vdW-DF2 made the structures, from the proposals of the learned potential PET-MAD. RPBE, BEEF-vdW and r²SCAN+rVV10 are single points on those, with all lengths scaled to each one's own lattice. The face is an ideal one, in a small cell with no other defect, and energies are electronic unless they say otherwise. The slab is Ti18Si36, 10.6 Å thick with its lowest 15 atoms held, in a cell of 0.68 nm² by 24.4 Å. Its k-mesh is 3×2 shifted for structures and 5×4 shifted for energies, which are extrapolated from a Gaussian smearing of 0.2 eV, and have a dipole correction. The slab's runs have no spin, and each state was tested for a magnet from one start in rev-vdW-DF2. As the clean slab relaxed, an atom moved by 1.07 Å from the ideal cut. Against rev-vdW-DF2's, lengths are +0.7% in RPBE, -0.1% in BEEF-vdW, -0.4% in r²SCAN+rVV10. A depth is measured from the surface that a ball of radius 4 Å traces as it rolls over the film's nuclei. An atom is on the face where that is negative, shallow down to 2.15 Å, and deep from there to 4.3 Å.", "search": "PET-MAD relaxed 224 starts of the atom, on the face and under it, and found 33 minima that leave the other atoms on their sites. DFT relaxed the lowest few of each zone, and also started in up to three shallow holes where PET-MAD has no minimum. A zone's state is the lowest that ended there. Any structure in which whole planes of the film had slid was set aside, even if lower, since these values are for the unfaulted film. PET-MAD then tried 96 bands between near minima, and 48 pushes of the atom. A top is the highest saddle that DFT converged on the lowest route that was found between two states, and was followed down on both sides. A route may begin at any site on the face whose depth is less than −0.8 Å, since moves along the face are taken to be easier. A lower state or route may exist, and a hop this near the face needn't have the bulk's barrier. Last, as a test, each buried state with a film atom over 0.6 Å off its clean site was shaken at random, by about 0.08 Å an atom, and relaxed again. One such shake can miss an unstable state.", "known_errors": ["Our check against measurements, mostly quoted ones, had only lone atoms in pure metals, with no halogen and only two on a lattice site. It added the interstitials' zero-point energies. For the deepest H's energy against the enthalpy of solution in the bulk, in 14 cases (H), rev-vdW-DF2 was off by a mean 0.11 eV (24% of their mean size), and by 21% in the changes between them, which met our mark. The first figure is 42% in RPBE, 52% in BEEF-vdW and 23% in r²SCAN+rVV10. For the face's state against the deepest, beside the enthalpy of segregation, in 15 cases (C, S, Si and H), rev-vdW-DF2 was off by a mean 0.29 eV (23% of their mean size), and by 56% in the changes between them, which missed our mark. The first figure is 25% in RPBE, 25% in BEEF-vdW and 30% in r²SCAN+rVV10. Those on a lattice site were off by 0.70 eV (50%) and 0.75 eV (79%), against measurements that we had marked beforehand as weak.", "For the barriers against measured ones, most of which are of diffusion in the bulk and were set beside the inner hop's, in 15 cases (C, H, N and O), rev-vdW-DF2 was off by a mean 0.24 eV (18% of their mean size), and by 34% in the changes between them, which missed our mark. The first figure is 17% in RPBE, 19% in BEEF-vdW and 19% in r²SCAN+rVV10.", "In random samples, the differences between a case's states and tops moved by a mean 0.01 eV (1% of their mean size) and at most 0.10 eV, in 174 cases, with two more k-points each way in rev-vdW-DF2. Lone atoms' formation energies then moved by a mean 0.01 eV (1% of their mean size) and at most 0.14 eV, in 171 cases. The Bader charges' grid wasn't tested.", "Our DFT code, a second code with its own datasets, differed on the energies between states and tops by a mean 0.02 eV (1% of their mean size) and at most 0.14 eV, in 122 cases, and in r²SCAN+rVV10 by a mean 0.02 eV (1% of their mean size) and at most 0.15 eV, in 122 cases. It didn't repeat the formation energies.", "On lattice sites, a larger slab moved those differences in rev-vdW-DF2 by a mean 0.11 eV (13% of their mean size) and at most 0.53 eV, in 18 cases, and the formation energies by a mean 0.09 eV (5% of their mean size) and at most 0.59 eV, in 20 cases.", "Between the atoms, a larger slab moved those differences in rev-vdW-DF2 by a mean 0.08 eV (4% of their mean size) and at most 0.37 eV, in 9 cases, and the formation energies by a mean 0.05 eV (4% of their mean size) and at most 0.20 eV, in 9 cases.", "With three times the starts, on the same potential, 1 of 119 states and 1 of 15 tops were new or over 0.05 eV lower."], "states": {"on the face": {"formation_energy_eV": {"from": "CH4 less 2 H2, in the gas", "rev-vdW-DF2": 1.51, "RPBE": 1.91, "BEEF-vdW": 1.67, "r²SCAN+rVV10": 1.78, "range": "0.40 eV, 23% of their mean size", "signs": "agree"}, "in_rev-vdW-DF2": {"depth_Å": -0.58, "height_over_the_clean_face's_outermost_atoms_Å": 0.07, "nearest_neighbours_Å": {"Si": [1.89, 1.9, 1.9], "Ti": [2.22, 2.25]}, "bader_charge_e": -2.4, "largest_move_of_a_film_atom_Å": 1.22, "strain_energy_of_the_film_without_its_guests_on_the_structures_mesh_eV": 1.13, "wavenumbers_cm-1": "379 553 713", "it_and_its_neighbours_Å": "C 0.00 0.00 0.07; Si 1.83 0.46 0.23; Si -0.66 -1.76 0.34; Si -1.77 0.24 -0.59; Ti -0.02 1.97 -0.96; Ti 0.66 -0.95 -1.86"}}, "shallow": {"formation_energy_eV": {"from": "CH4 less 2 H2, in the gas", "rev-vdW-DF2": 2.34, "RPBE": 2.78, "BEEF-vdW": 2.54, "r²SCAN+rVV10": 2.67, "range": "0.44 eV, 17% of their mean size", "signs": "agree"}, "energy_over_that_on_the_face_eV": {"rev-vdW-DF2": 0.83, "RPBE": 0.87, "BEEF-vdW": 0.86, "r²SCAN+rVV10": 0.9, "range": "0.07 eV, 8% of their mean size", "signs": "agree"}, "in_rev-vdW-DF2": {"depth_Å": 0.1, "height_over_the_clean_face's_outermost_atoms_Å": -0.68, "nearest_neighbours_Å": {"Si": [1.82], "Ti": [2.03, 2.15, 2.22]}, "bader_charge_e": -1.74, "largest_move_of_a_film_atom_Å": 1.3, "strain_energy_of_the_film_without_its_guests_on_the_structures_mesh_eV": 1.81, "wavenumbers_cm-1": "254 454 758", "it_and_its_neighbours_Å": "C 0.00 0.00 -0.68; Si 0.99 -0.95 0.52; Ti -1.09 1.24 -1.85; Ti 1.82 1.11 -0.92; Ti -1.61 -1.51 -0.88"}}, "deep": {"formation_energy_eV": {"from": "CH4 less 2 H2, in the gas", "rev-vdW-DF2": 2.91, "RPBE": 3.38, "BEEF-vdW": 3.11, "r²SCAN+rVV10": 3.16, "range": "0.47 eV, 15% of their mean size", "signs": "agree"}, "energy_over_that_on_the_face_eV": {"rev-vdW-DF2": 1.4, "RPBE": 1.47, "BEEF-vdW": 1.43, "r²SCAN+rVV10": 1.38, "range": "0.09 eV, 6% of their mean size", "signs": "agree"}, "in_rev-vdW-DF2": {"depth_Å": 2.6, "height_over_the_clean_face's_outermost_atoms_Å": -3.31, "nearest_neighbours_Å": {"Si": [1.93, 1.94, 2.0, 2.01]}, "bader_charge_e": -2.46, "largest_move_of_a_film_atom_Å": 0.33, "strain_energy_of_the_film_without_its_guests_on_the_structures_mesh_eV": 1.11, "wavenumbers_cm-1": "321 469 568", "it_and_its_neighbours_Å": "C 0.00 0.00 -3.31; Si 0.06 -1.91 -3.00; Si -1.45 0.26 -4.57; Si -0.39 1.63 -2.22; Si 1.94 0.54 -3.35"}}}, "barriers": {"rates": "By transition-state theory for one atom, at kT/h over the highest in free energy of the top and the two states, with no tunnelling or count of equivalent paths. Only that atom vibrates, harmonically and as in rev-vdW-DF2, with modes under 50 cm⁻¹ raised to that. At a top it has the two modes across its own motion.", "°C": [200, 300, 400], "from the face to the shallow state": {"route": "PET-MAD's route has 4 saddles, of which DFT tried the highest 4. DFT tried the tops of 3 routes.", "inward": {"barrier_eV": {"rev-vdW-DF2": 1.39, "RPBE": 1.47, "BEEF-vdW": 1.47, "r²SCAN+rVV10": 1.56, "range": "0.17 eV, 12% of their mean size"}, "rev-vdW-DF2_zero_point_change_to_the_top_eV": -0.03, "rev-vdW-DF2_prefactor_at_300_°C_per_s": "9.4e+12", "log10_rate_constant_per_s": {"rev-vdW-DF2": [-1.5, 1.0, 2.9], "RPBE": [-2.4, 0.4, 2.3], "BEEF-vdW": [-2.4, 0.3, 2.3], "r²SCAN+rVV10": [-3.3, -0.4, 1.6], "range": [1.8, 1.4, 1.3]}}, "outward": {"no_single_barrier_or_rate": "In rev-vdW-DF2 on the structures' mesh, the route passes a minimum 0.23 eV under this state, at a depth of -0.7 Å, from which it has to climb 0.75 eV. That minimum would hold the atom, and the top's height wouldn't give the time that this way takes.", "top_over_this_state_eV": {"rev-vdW-DF2": 0.56, "RPBE": 0.6, "BEEF-vdW": 0.61, "r²SCAN+rVV10": 0.66, "range": "0.10 eV, 16% of their mean size"}}, "top_in_rev-vdW-DF2": {"depth_Å": -0.13, "height_over_the_clean_face's_outermost_atoms_Å": -0.54, "nearest_neighbours_Å": {"Si": [1.81], "Ti": [1.99, 2.25, 2.31]}, "bader_charge_e": -1.72, "largest_move_of_a_film_atom_Å": 0.92, "strain_energy_of_the_film_without_its_guests_on_the_structures_mesh_eV": 1.77, "wavenumbers_cm-1": "343 741", "it_and_its_neighbours_Å": "C 0.00 0.00 -0.54; Si 1.18 -1.32 -0.13; Ti -0.84 1.21 -1.88; Ti -1.38 -1.74 -0.94; Ti 2.06 0.99 -0.93"}, "minima_on_its_two_sides_in_rev-vdW-DF2": {"outer": {"is": "on the face", "depth_Å": -0.36, "eV_against_the_top_on_the_structures_mesh": -0.41}, "inner": {"is": "on the face", "depth_Å": -0.42, "eV_against_the_top_on_the_structures_mesh": -0.54}}}, "from the shallow state to the deep state": {"route": "PET-MAD's route has 6 saddles, of which DFT tried the highest 4. DFT tried the tops of 3 routes.", "inward": {"barrier_eV": {"rev-vdW-DF2": 0.99, "RPBE": 1.02, "BEEF-vdW": 1.06, "r²SCAN+rVV10": 1.04, "range": "0.07 eV, 7% of their mean size"}, "rev-vdW-DF2_zero_point_change_to_the_top_eV": -0.02, "rev-vdW-DF2_prefactor_at_300_°C_per_s": "6.7e+12", "log10_rate_constant_per_s": {"rev-vdW-DF2": [2.4, 4.3, 5.6], "RPBE": [2.1, 4.0, 5.3], "BEEF-vdW": [1.7, 3.7, 5.1], "r²SCAN+rVV10": [1.9, 3.8, 5.2], "range": [0.7, 0.6, 0.5]}}, "outward": {"barrier_eV": {"rev-vdW-DF2": 0.42, "RPBE": 0.43, "BEEF-vdW": 0.48, "r²SCAN+rVV10": 0.55, "range": "0.13 eV, 28% of their mean size"}, "rev-vdW-DF2_zero_point_change_to_the_top_eV": -0.01, "rev-vdW-DF2_prefactor_at_300_°C_per_s": "7.1e+12", "log10_rate_constant_per_s": {"rev-vdW-DF2": [8.5, 9.2, 9.8], "RPBE": [8.4, 9.2, 9.8], "BEEF-vdW": [7.8, 8.7, 9.3], "r²SCAN+rVV10": [7.1, 8.1, 8.8], "range": [1.4, 1.1, 1.0]}}, "top_in_rev-vdW-DF2": {"depth_Å": 1.72, "height_over_the_clean_face's_outermost_atoms_Å": -2.54, "nearest_neighbours_Å": {"Si": [1.82], "Ti": [1.93, 2.21]}, "bader_charge_e": -1.69, "largest_move_of_a_film_atom_Å": 0.52, "strain_energy_of_the_film_without_its_guests_on_the_structures_mesh_eV": 1.33, "wavenumbers_cm-1": "322 856", "it_and_its_neighbours_Å": "C 0.00 0.00 -2.54; Si -0.98 1.26 -3.39; Ti 0.93 -1.31 -1.46; Ti 0.19 1.71 -1.15"}, "minima_on_its_two_sides_in_rev-vdW-DF2": {"outer": {"is": "shallow", "depth_Å": 1.49, "eV_against_the_top_on_the_structures_mesh": -0.12}, "inner": {"is": "shallow", "depth_Å": 2.05, "eV_against_the_top_on_the_structures_mesh": -0.16}}}}, "doubts": ["Some of these results are doubtful; see the notes after them."], "notes_on_the_results": {"doubts": ["The state on the face has one of the film's atoms 1.2 Å off its site, so its energy includes that rearrangement.", "The shallow state has one of the film's atoms 1.3 Å off its site, so its energy includes that rearrangement."]}, "run_times": ["rev-vdW-DF2 single points on a crystal at several volumes in VASP (6 atoms): 784 s on 16 vCPUs (AMD EPYC).", "RPBE single points on a crystal at several volumes in VASP (6 atoms): 281 s on 16 vCPUs (AMD EPYC).", "BEEF-vdW single points on a crystal at several volumes in VASP (6 atoms): 917 s on 16 vCPUs (AMD EPYC).", "r²SCAN+rVV10 single points on a crystal at several volumes in VASP (6 atoms): 1,004 s on 16 vCPUs (AMD EPYC).", "a search with the learned potential PET-MAD, 6 runs (54 to 55 atoms): 26 to 2,682 s each on 16 vCPUs (AMD EPYC).", "rev-vdW-DF2 relaxation of a slab in VASP, with the learned potential PET-MAD choosing the steps, 17 runs (54 to 55 atoms): 372 to 1,617 s each on 16 vCPUs (AMD EPYC, Intel Xeon).", "rev-vdW-DF2 single point on a slab in VASP, with Bader's charges by critic2, 8 runs (54 to 55 atoms): 599 to 816 s each on 16 vCPUs (AMD EPYC).", "RPBE, BEEF-vdW and r²SCAN+rVV10 single points on a slab in VASP, 6 runs (54 to 55 atoms): 1,650 to 3,985 s each on 16 vCPUs (AMD EPYC, Intel Xeon).", "rev-vdW-DF2 test for spin in VASP (54 atoms): 1,102 s on 16 vCPUs (AMD EPYC).", "rev-vdW-DF2 test for spin, force constants of a guest, and single point without it in VASP, 5 runs (55 atoms): 1,217 to 1,961 s each on 16 vCPUs (AMD EPYC).", "rev-vdW-DF2 search for a saddle in VASP, with the learned potential PET-MAD choosing the steps, 13 runs (55 atoms): 677 to 1,543 s each on 16 vCPUs (AMD EPYC).", "rev-vdW-DF2 relaxations from a saddle's two sides in VASP, with the learned potential PET-MAD choosing the steps, 2 runs (55 atoms): 1,276 to 1,598 s each on 16 vCPUs (AMD EPYC).", "rev-vdW-DF2 band between two minima in VASP, with the learned potential PET-MAD choosing the steps, 2 runs (55 atoms): 1,804 to 3,122 s each on 32 vCPUs (AMD EPYC).", "rev-vdW-DF2 relaxation of a molecule, and its single points in four functionals, in VASP, 2 runs (2 to 5 atoms): 132 to 153 s each on 16 vCPUs (AMD EPYC)."]}